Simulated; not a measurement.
{"reaction": "[Cu(H₂O)₆]²⁺ + HS⁻ ⇌ [Cu(HS)(H₂O)₄]⁺ + 2 H₂O", "what": "Binding of HS⁻, to give Cu(II) with 1 × sulfide, at a net charge of +1", "ligand": {"name": "sulfide", "as_a_neutral_molecule": "H₂S", "SMILES_without_its_movable_protons,_and_with_its_donors_numbered": "[S-2:1]"}, "about": "An equilibrium in water at 25 °C and infinite dilution, of the sort that decides what wet etches, cleans and polishes dissolve and keep in solution. A complex here has one central atom, and is given in its lowest form found, with whatever number of bound waters that has. Ions and ligands are crossed to fill series, so many of these species would really precipitate, polymerise or react further, or form too slowly to be seen, and none of that is considered.", "series": ["Binding of HS⁻, to give M(II) with 1 × sulfide, at a net charge of +1", "Binding of L, with a charge of −1, to give Cu(II) with 1 × L, at a net charge of +1", "Binding of HS⁻, to give Cu(II) with n × sulfide, at a net charge of +2 − n"], "method": {"solvent": "There are two models of the water, both inside a continuum. The fuller one gives each solute 12 explicit outer waters, beyond any that are bound to its centre. The other has no outer waters. The continuum has no hydrogen bonds, and hydrates small or highly charged ions too weakly, so without outer waters a reaction that neutralises charge is often too favourable by many powers of ten.", "structures": "The learned potential OrbMol-v2, with a cheap continuum and corrections from DFT, searched the number of bound waters, the donors, the protons' places, the shape and the conformation. The lowest forms were then relaxed in B3LYP-D4 by PySCF, in C-PCM water with SMD's radii, with def2-SVP on H to F, def2-TZVP on heavier atoms (less the main groups' f functions), and diffuse functions on N, chalcogens and halogens. They were ranked by their free energy in ωB97M-V, the main method, less 8 kJ/mol for each bound water, which is our estimate of its gain from outer waters. The lowest was given outer waters, as were any close second and any likely form with one or two more bound waters, which may last only among outer ones. The lowest of those was then taken, by that method and the potential's vibrations, or by DFT's own where those were in doubt. It's used in every method. The model with no outer waters uses the form from which that cluster was begun, which needn't be its own lowest. Except under its clusters, a species is described below as it is with no outer waters.", "outer_waters": "The learned potential searched about 250 arrangements of the outer waters on that form, and B3LYP-D4 relaxed the whole of the likeliest cluster in which the solute keeps its protons and ligands. Its vibrations are from one-sided differences of DFT's forces, less the potential's estimate of their anharmonic error. A solute X has the chemical potential of X(H₂O)₁₂, less that of (H₂O)₁₂ at a twelfth of the liquid's concentration. One minimum so stands for the liquid's many arrangements. Bound waters may come off as it relaxes, which leaves more than 12 outer ones, and those further ones are subtracted at water's own chemical potential. The solute's conformation isn't searched again among the waters, so it may keep an inner hydrogen bond that they would really open. A free ligand, or an ion with only water's ligands, usually has the mean of two or three independent searches. Any CCSD(T) value with outer waters is ωB97M-V's, plus what CCSD(T) changes in the reaction without them, in which each proton is for this counted as H₃O⁺ less H₂O. There is none if a species has another form among the waters.", "free_energies": "All methods share the terms for nuclear motion: a rigid rotor with B3LYP-D4's unscaled harmonic vibrations, from differences of its forces, with Grimme's free-rotor entropy for modes under about 100 cm⁻¹. Small imaginary wavenumbers, which waters' nearly free turns often give, count as real. The terms include the spin's multiplicity and the symmetry number, which for a complex and its clusters is that of its donors on the nearest ideal polyhedron, halved if it's chiral and its ligand isn't. A linear complex has the whole molecule's, if that is larger. Other forms, conformers and orbital degeneracy aren't counted. Solutes are at 1 mol/L, and water is the pure liquid.", "energies": "Final energies are single points by PySCF, in the def2-TZVPD basis with density fitting, in SMD's continuum of water at 25 °C, with SMD18's radii for Br and I and at least 2 Å for each metal. Elements past Kr have def2's scalar-relativistic core potentials, and there is no other relativity, no spin–orbit coupling and no counterpoise correction. The second continuum is C-PCM, with 1.2 times the van der Waals radii (1.32 Å for H, and at least 2.4 Å for metals) and no surface tensions. The values in a vacuum are on the same structures. There most ions with two or more negative charges don't bind their last electrons, which only the basis holds in. Open shells are unrestricted. Several fillings of the centre's open shell were tried where its levels lie close.", "water": "With outer waters, a water molecule's chemical potential is the step from (H₂O)₁₂ to (H₂O)₁₃, by the means of about 16 searches of each. Without them, it's that of one molecule in the continuum, at 55.34 mol/L.", "properties": "Charges, spins and Wiberg's bond orders are of ωB97M-V's orbitals in SMD, in intrinsic atomic orbitals that are built on the free atoms' Hartree–Fock orbitals. The frontier levels are that calculation's too, where the lowest empty one is often a diffuse state, and the dipole is about the centre of mass.", "tests": "Of 464 species that were searched again with twice the starts, 13 came out over 14 kJ/mol lower with outer waters, which is 2.5 powers of ten in a constant, and 13 as much higher. The largest fall was 25 kJ/mol. Of 925 searches of outer waters on ions that had several, 1 ended over 25 kJ/mol above their middle one, or the lower of two. Such a stray is left out, but wouldn't be noticed in a complex with a ligand, which nearly always has only one. In 189 reactions with no outer waters, ωB97M-V/def2-QZVPPD was 2.9 kJ/mol from the main method on average (4.2% of their free energies' mean size). In 189 reactions with no outer waters, ωB97M-V by Psi4 was 0.9 kJ/mol from the main method on average (1.3% of their free energies' mean size).", "runs": "The runs below include those on rival forms, whose warnings needn't apply to the forms that are used."}, "results": [{"model": "with 12 outer waters", "equation": "[Cu(H₂O)₆]²⁺ + HS⁻ ⇌ [Cu(HS)(H₂O)₄]⁺ + 2 H₂O", "known_error": "Against 553 binding constants that were measured, or follow from measured constants, ωB97M-V's values with 12 outer waters were 2.5 powers of ten off on average (50% of their mean size), with a mean error of +1.8. The other methods' average misses were: PBE0-D3(BJ) 3.3, r²SCAN-D4 2.9, CCSD(T) 2.5 (on 131). Between like-charged cases that differ only in the ion or the ligand, the 2741 changes were off by 67% of their measured mean size, and 92% of the 1754 of a power of ten or more had the right sign. Within one oxidation state, the 2708 changes were off by 67% of their measured mean size, and 92% of the 1736 of a power of ten or more had the right sign. The check of ωB97M-V, whose marks were 2 powers of ten, 50% and 85%, was missed. For the 270 with a ligand that we class, like this one, as binding by one donor, the mean error was +0.3, with a standard deviation of 1.9. For the 137 with this case's charges, the mean error was +1.3, with a standard deviation of 2.0. For the 59 with this ion, the mean error was +2.8, with a standard deviation of 2.0. For the 2 with this ligand, the mean error was −2.1.", "scatter": "Independent searches of one solute's outer waters scatter by about 6 kJ/mol, which here is a standard deviation of about 1.3 in the value.", "log₁₀ K of binding": {"ωB97M-V": 7.2, "PBE0-D3(BJ)": 9.2, "r²SCAN-D4": 9.3}, "agreement": "The 3 methods agree in sign, and span 2.1, or 29% of ωB97M-V's value. They share the structures and the model of the water, whose errors aren't in that spread."}, {"model": "with no outer waters", "equation": "[Cu(H₂O)₆]²⁺ + HS⁻ ⇌ [Cu(HS)(H₂O)₄]⁺ + 2 H₂O", "known_error": "Against 553 binding constants that were measured, or follow from measured constants, ωB97M-V's values with no outer waters were 9.3 powers of ten off on average (185% of their mean size), with a mean error of +9.3. The other methods' average misses were: PBE0-D3(BJ) 10.0, r²SCAN-D4 10.1, LC-ωPBE-D3(BJ) 10.4, CCSD(T) 9.1 (on 188). Between like-charged cases that differ only in the ion or the ligand, the 2741 changes were off by 121% of their measured mean size, and 93% of the 1754 of a power of ten or more had the right sign. Within one oxidation state, the 2708 changes were off by 120% of their measured mean size, and 93% of the 1736 of a power of ten or more had the right sign. The check of ωB97M-V, whose marks were 2 powers of ten, 50% and 85%, was missed. For the 270 with a ligand that we class, like this one, as binding by one donor, the mean error was +6.9, with a standard deviation of 5.1. For the 137 with this case's charges, the mean error was +7.7, with a standard deviation of 4.2. For the 59 with this ion, the mean error was +9.6, with a standard deviation of 5.4. For the 2 with this ligand, the mean error was +5.8.", "log₁₀ K of binding": {"ωB97M-V": 16.1, "PBE0-D3(BJ)": 18.0, "r²SCAN-D4": 19.1, "LC-ωPBE-D3(BJ)": 19.7}, "agreement": "The 4 methods agree in sign, and span 3.6, or 22% of ωB97M-V's value. They share the structures and the model of the water, whose errors aren't in that spread.", "in_another_continuum": {"ωB97M-V in C-PCM": 14.3}}], "free_energy's_parts_kJ_per_mol": {"ωB97M-V energy in a vacuum": -835.6, "ωB97M-V SMD solvation": 769.9, "B3LYP-D4 nuclear motion, with spin and symmetry": -25.9, "total with no outer waters": -91.6, "ωB97M-V change to the model with outer waters": 50.4, "total with 12 outer waters": -41.2}, "species": [{"species": "[Cu(H₂O)₆]²⁺", "spin": "doublet", "spins_tried": ["doublet"], "ωB97M-V_⟨S²⟩": 0.751, "coordination_number": 6, "shape": "octahedral", "bonds_to_the_centre": [{"donor": "H₂O", "B3LYP-D4_lengths_Å": [2.022, 2.025, 2.027, 2.028, 2.302, 2.309], "ωB97M-V_bond_orders": [0.18, 0.18, 0.18, 0.18, 0.07, 0.07]}], "ωB97M-V_charges_e": {"Cu": 1.49, "H₂O, on average": 0.09}, "ωB97M-V_spin_on_the_centre": 0.81, "most_positive_proton": {"on": "O", "ωB97M-V_charge_e": 0.442, "B3LYP-D4_bond_length_Å": 0.973}, "ωB97M-V_levels_eV": {"highest filled": -11.1, "lowest empty": -1.126}, "ωB97M-V_dipole_D": 3.8, "ωB97M-V_SMD_solvation_energy_kJ_per_mol": -919.8, "B3LYP-D4_zero_point_energy_kJ_per_mol": 385.2, "B3LYP-D4_symmetric_stretch_of_the_bonds_to_the_centre_cm⁻¹": 373, "symmetry_number": 24, "searched": {"relaxations by the learned potential": 264, "constitutions ranked by DFT": 8, "forms that DFT began to relax": 6}, "other_forms": [{"form": "[Cu(H₂O)₅]²⁺", "spin": "doublet", "shape": "square pyramidal", "donors": {"H₂O": 5}, "free_energy_above_it_with_no_outer_waters_kJ_per_mol": {"ωB97M-V": 5.5, "PBE0-D3(BJ)": 2.9, "r²SCAN-D4": 5.8, "LC-ωPBE-D3(BJ)": -0.2}}, {"form": "[Cu(H₂O)₄]²⁺", "spin": "doublet", "shape": "square planar", "donors": {"H₂O": 4}, "free_energy_above_it_with_no_outer_waters_kJ_per_mol": {"ωB97M-V": 33.1, "PBE0-D3(BJ)": 29.0, "r²SCAN-D4": 35.6, "LC-ωPBE-D3(BJ)": 23.6}}], "its_clusters_with_outer_waters": [{"hydrogen_bonds_given_to_the_outer_waters": 12, "hydrogen_bonds_taken_from_them": 5, "ωB97M-V_charge_on_them_e": 0.58, "B3LYP-D4_bonds_to_the_centre_Å": {"H₂O": [2.018, 2.023, 2.03, 2.035, 2.403, 2.435]}, "ωB97M-V_chemical_potential_less_that_with_no_outer_waters_kJ_per_mol": -25.5}, {"hydrogen_bonds_given_to_the_outer_waters": 12, "hydrogen_bonds_taken_from_them": 4, "ωB97M-V_charge_on_them_e": 0.6, "B3LYP-D4_bonds_to_the_centre_Å": {"H₂O": [1.963, 1.994, 2.066, 2.082, 2.33, 2.508]}, "ωB97M-V_chemical_potential_less_that_with_no_outer_waters_kJ_per_mol": -27.8}, {"hydrogen_bonds_given_to_the_outer_waters": 12, "hydrogen_bonds_taken_from_them": 4, "ωB97M-V_charge_on_them_e": 0.62, "B3LYP-D4_bonds_to_the_centre_Å": {"H₂O": [2.004, 2.019, 2.022, 2.033, 2.425, 2.428]}, "ωB97M-V_chemical_potential_less_that_with_no_outer_waters_kJ_per_mol": -25.9}]}, {"species": "HS⁻", "spin": "singlet", "most_positive_proton": {"on": "S", "ωB97M-V_charge_e": 0.054, "B3LYP-D4_bond_length_Å": 1.35}, "ωB97M-V_most_negative_donor's_charge_e": -1.05, "ωB97M-V_levels_eV": {"highest filled": -7.471, "lowest empty": 1.565}, "ωB97M-V_dipole_D": 0.61, "ωB97M-V_SMD_solvation_energy_kJ_per_mol": -258.4, "B3LYP-D4_zero_point_energy_kJ_per_mol": 15.7, "symmetry_number": 1, "searched": {"relaxations by the learned potential": 88, "constitutions ranked by DFT": 1, "forms that DFT began to relax": 1}, "its_clusters_with_outer_waters": [{"hydrogen_bonds_given_to_the_outer_waters": 0, "hydrogen_bonds_taken_from_them": 3, "ωB97M-V_charge_on_them_e": -0.3, "ωB97M-V_chemical_potential_less_that_with_no_outer_waters_kJ_per_mol": -22.0}, {"hydrogen_bonds_given_to_the_outer_waters": 0, "hydrogen_bonds_taken_from_them": 4, "ωB97M-V_charge_on_them_e": -0.29, "ωB97M-V_chemical_potential_less_that_with_no_outer_waters_kJ_per_mol": -28.2}, {"hydrogen_bonds_given_to_the_outer_waters": 0, "hydrogen_bonds_taken_from_them": 4, "ωB97M-V_charge_on_them_e": -0.34, "ωB97M-V_chemical_potential_less_that_with_no_outer_waters_kJ_per_mol": -20.1}]}, {"species": "[Cu(HS)(H₂O)₄]⁺", "spin": "doublet", "spins_tried": ["doublet"], "ωB97M-V_⟨S²⟩": 0.753, "coordination_number": 5, "shape": "square pyramidal", "opposite_each_other": ["HS and H₂O", "H₂O and H₂O"], "bonds_to_the_centre": [{"donor": "HS", "B3LYP-D4_lengths_Å": [2.293], "ωB97M-V_bond_orders": [0.51]}, {"donor": "H₂O", "B3LYP-D4_lengths_Å": [2.054, 2.054, 2.078, 2.281], "ωB97M-V_bond_orders": [0.16, 0.16, 0.12, 0.07]}], "ωB97M-V_charges_e": {"Cu": 1.3, "HS": -0.61, "H₂O, on average": 0.08}, "ωB97M-V_spin_on_the_centre": 0.66, "most_positive_proton": {"on": "O", "ωB97M-V_charge_e": 0.438, "B3LYP-D4_bond_length_Å": 0.973}, "ωB97M-V_levels_eV": {"highest filled": -8.831, "lowest empty": -1.154}, "ωB97M-V_dipole_D": 11.88, "ωB97M-V_SMD_solvation_energy_kJ_per_mol": -346.7, "B3LYP-D4_zero_point_energy_kJ_per_mol": 280.9, "symmetry_number": 1, "searched": {"relaxations by the learned potential": 132, "constitutions ranked by DFT": 7, "forms that DFT began to relax": 6}, "other_forms": [{"form": "[Cu(HS)(H₂O)₅]⁺", "spin": "doublet", "shape": "octahedral", "donors": {"HS": 1, "H₂O": 5}, "free_energy_above_it_with_no_outer_waters_kJ_per_mol": {"ωB97M-V": 1.9, "PBE0-D3(BJ)": 4.2, "r²SCAN-D4": 1.3, "LC-ωPBE-D3(BJ)": 7.1}}, {"form": "[Cu(HS)(H₂O)₃]⁺", "spin": "doublet", "shape": "square planar", "donors": {"HS": 1, "H₂O": 3}, "free_energy_above_it_with_no_outer_waters_kJ_per_mol": {"ωB97M-V": 8.1, "PBE0-D3(BJ)": 6.8, "r²SCAN-D4": 10.5, "LC-ωPBE-D3(BJ)": 4.5}}], "B3LYP-D4_harmonic_wavenumbers_cm⁻¹": "43 51 78 85 94 116 134 141 172 180 202 210 229 246 320 343 347 357 434 458 487 504 564 603 646 690 1579 1581 1582 1611 2652 3725 3728 3748 3758 3801 3803 3820 3835", "B3LYP-D4_atoms_Å": "Cu 0.000 0.000 0.000; S 1.954 1.063 0.558; O 1.035 -1.463 -1.003; O -1.179 1.601 0.517; O -0.574 -1.190 1.859; O -1.680 -0.718 -0.991; H 1.659 1.208 1.866; H 0.582 -2.323 -1.031; H 1.896 -1.634 -0.584; H -0.654 2.337 0.875; H -1.829 1.385 1.208; H 0.157 -1.284 2.490; H -0.840 -2.100 1.653; H -1.743 -1.685 -1.059; H -2.525 -0.430 -0.607", "its_clusters_with_outer_waters": [{"hydrogen_bonds_given_to_the_outer_waters": 8, "hydrogen_bonds_taken_from_them": 2, "ωB97M-V_charge_on_them_e": 0.41, "B3LYP-D4_bonds_to_the_centre_Å": {"HS": [2.333], "H₂O": [2.024, 2.047, 2.075, 2.314]}, "ωB97M-V_chemical_potential_less_that_with_no_outer_waters_kJ_per_mol": -17.4}], "the_first_cluster's_B3LYP-D4_atoms_Å": "Cu 0.000 0.000 0.000; S 1.835 1.423 0.232; O 1.233 -1.513 -0.616; O -1.377 1.471 0.195; O -0.320 -0.867 2.121; O -1.578 -1.139 -0.720; H 1.488 1.893 1.447; H 0.767 -2.388 -0.579; H 2.021 -1.589 -0.031; H -1.020 2.401 0.192; H -1.848 1.351 1.061; H 0.489 -0.908 2.680; H -0.624 -1.807 2.070; H -1.346 -2.095 -0.747; H -2.389 -1.080 -0.154; O -0.005 4.443 2.798; H 0.226 3.601 3.252; H 0.737 5.039 2.980; O -3.724 -3.364 2.472; H -4.056 -3.144 3.356; H -3.823 -2.534 1.947; O -0.430 -3.616 -0.457; H -0.455 -4.481 -0.892; H -0.634 -3.756 0.506; O -3.754 -1.052 0.948; H -3.475 -0.341 1.577; H -4.591 -0.754 0.560; O -2.206 2.255 4.790; H -2.433 1.791 5.610; H -1.227 2.192 4.721; O 0.875 -3.842 4.091; H 1.308 -2.962 3.989; H 0.599 -3.882 5.019; O 3.318 -1.203 1.192; H 4.260 -1.350 1.012; H 3.141 -0.257 0.965; O -0.358 3.966 0.133; H -0.211 4.181 1.090; H 0.519 3.687 -0.185; O -1.017 -3.512 2.132; H -0.456 -3.747 2.908; H -1.968 -3.549 2.396; O -2.465 0.704 2.533; H -2.487 1.255 3.352; H -1.663 0.128 2.603; O 0.492 2.045 4.143; H 0.629 1.236 3.622; H 1.222 2.063 4.781; O 1.975 -1.339 3.563; H 2.360 -0.773 4.249; H 2.604 -1.314 2.801"}], "run_times": ["a search by a learned potential (OrbMol-v2, with a cheap continuum), with single points by B3LYP-D4 in C-PCM water in PySCF, 3 runs (2 to 19 atoms): 18 to 197 s each on 8 vCPUs (AMD EPYC).", "relaxation of the likeliest forms by B3LYP-D4 in C-PCM water, in PySCF, 2 runs (18 to 19 atoms): 497 to 597 s each on 8 vCPUs (AMD EPYC).", "a search by a learned potential (OrbMol-v2, with a cheap continuum), with single points and forces by B3LYP-D4 in C-PCM water in PySCF, 2 runs (18 to 19 atoms): 230 to 244 s each on 8 vCPUs (AMD EPYC).", "relaxation of the likeliest forms by B3LYP-D4 in C-PCM water, in PySCF, 2 runs (2 to 3 atoms): 17 to 21 s each on 4 vCPUs (AMD EPYC).", "vibrations by B3LYP-D4 in C-PCM water, in PySCF, 2 runs (2 to 3 atoms): 5 to 6 s each on 4 vCPUs (AMD EPYC, Intel Xeon).", "def2-TZVPD single points in PySCF, in four functionals in SMD water, and in ωB97M-V also in C-PCM and a vacuum, 10 runs (2 to 19 atoms): 10 to 619 s each on 4 vCPUs (AMD EPYC).", "vibrations by B3LYP-D4 in C-PCM water, in PySCF, 6 runs (12 to 19 atoms): 98 to 580 s each on 16 vCPUs (AMD EPYC, Intel Xeon).", "a search of outer waters by a learned potential (OrbMol-v2, with a cheap continuum), 8 runs (38 to 55 atoms): 483 to 1,286 s each on 32 vCPUs (AMD EPYC).", "relaxation with outer waters by B3LYP-D4 in C-PCM water, in PySCF, 8 runs (38 to 55 atoms): 238 to 2,448 s each on 16 vCPUs (AMD EPYC, Intel Xeon).", "vibrations with outer waters by B3LYP-D4 in C-PCM water, in PySCF, 15 runs (38 to 55 atoms): 529 to 2,006 s each on 32 vCPUs (AMD EPYC, Intel Xeon).", "def2-TZVPD single points in PySCF, in three functionals in SMD water, 5 runs (51 to 55 atoms): 1,244 to 1,612 s each on 16 vCPUs (AMD EPYC).", "def2-TZVPD single points in PySCF, in three functionals in SMD water, 3 runs (38 atoms): 449 to 852 s each on 8 vCPUs (AMD EPYC)."]}